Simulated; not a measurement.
{"formula": "Li3ScF6", "space_group": "P-3c1", "property": "effective masses", "method": {"name": "r²SCAN without spin–orbit coupling or phonons, as the bare bands' conductivity masses, averaged over each edge's carriers at 300 K", "program": "The DFT code and BoltzTraP2 26.3.1"}, "notes": ["A carrier's mass is the harmonic mean over directions.", "The distance to the next band is the least at one k-point, among the states within 0.1 eV of the edge.", "Values are capped at 50 mₑ. A heavier mass is only rough, and the interpolation's noise can make it far too light.", "The remaining notes are on the crystal's structure and ground state.", "The gap of a halide in r²SCAN is typically 25 to 35% too narrow, by our tests."], "caution": "Some of these results are doubtful; see the notes after them.", "structure": {"cell": {"a": 8.728, "c": 9.386}, "sites": [["Li", "6f", 0.3037, 0, 0.25], ["Li", "12g", 0.0152, 0.3572, 0.5345], ["Sc", "2b", 0, 0, 0], ["Sc", "4d", "1/3", "2/3", 0.2599], ["F", "12g", 0.1099, 0.5395, 0.3794], ["F", "12g", 0.1092, 0.2286, 0.3907], ["F", "12g", 0.2145, 0.445, 0.1391]], "relaxed_in": "r²SCAN", "starting_structure": "a calculated one from the Materials Project"}, "values": {"electron_mass_mₑ": 13, "electron_masses_by_direction_mₑ": {"in the ab plane": "over 50", "along c": 4.2}, "electron_density_of_states_mass_mₑ": 13, "effective_density_of_conduction_states_at_300_K_per_cm3": 1.1e+21, "conduction_bottom_at": "Γ", "distance_to_the_next_conduction_band_eV": 0.0, "hole_mass_mₑ": 14, "hole_masses_by_direction_mₑ": {"in the ab plane": 28, "along c": 7.4}, "hole_density_of_states_mass_mₑ": 13, "effective_density_of_valence_states_at_300_K_per_cm3": 1.2e+21, "valence_top_at": "Γ", "distance_to_the_next_valence_band_eV": 0.0}, "ground_state": {"method": "r²SCAN", "program": "dft", "energy_above_hull_meV_per_atom": 9, "magnetic_order": "none"}, "notes_on_the_results": {"notes": ["Electrons, whose edge lies at Γ: 940 mₑ in the ab plane and 4.25 along c, with a harmonic mean of 12.6. Their density-of-states mass, with all bands and valleys, is 12.8 mₑ. At the edge's own wavevector, the next band lies 0.16 eV higher. Among the states within 0.1 eV of the edge, that vertical distance falls to zero.", "The remaining notes are on the crystal's structure and ground state.", "Learned potentials relaxed some other structures of this formula and put them higher, and DFT didn't calculate them, so one may still be lower."], "on_the_method": {"known_error": "We have no test on bands as narrow as its electrons' and holes', whose masses depend strongly on the functional, and whose real carriers often hop as small polarons."}}, "run_times": {"this_property": ["r²SCAN single point with band energies, 5 runs (60 atoms, 18 k-points): from 15 s (bands at 19 k-points) to 2.4 min (bands at 320 k-points) on 16 vCPUs (AMD EPYC), summing to 6.4 min.", "BoltzTraP2, band interpolation and Boltzmann transport (60 atoms, 48 bands, 239 irreducible k-points): 9 s on 4 vCPUs (AMD EPYC).", "Together these used 1.7 vCPU-hours."]}}